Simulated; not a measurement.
{"formula": "CrGe2F6", "space_group": "C2/c", "property": "band gap", "method": {"name": "HSE06, without phonons or spin–orbit coupling", "program": "dft", "known_error": "In our tests on 44 magnetic insulators of 3d metals, HSE06 missed the measured gap, mostly an edge of absorption, by 0.7 eV on average, and was usually too wide."}, "notes": ["Whether the gap is direct is judged in the zone of the magnetic cell, which is twice as large as the crystal's primitive cell and folds its bands.", "Excitations within a partly filled d shell can absorb light far below this gap.", "The remaining notes are on the crystal's structure and ground state.", "r²SCAN+U+rVV10 can choose the wrong magnetic order, or give one to a crystal that really has none."], "caution": "The crystal's structure or ground state is in some doubt; see the notes after the results.", "values": {"band_gap_eV": 4.2, "gap_type": "indirect", "least_direct_gap_eV": 4.28, "sizes_of_the_largest_moments_within_atomic_spheres_μB": {"Cr": 3.12}}, "structure": {"cell": {"a": 10.128, "b": 12.084, "c": 5.522, "beta": 119.03}, "sites": [["Cr", "4e", 0, 0.0907, 0.25], ["Ge", "8f", 0.175, 0.3829, 0.6702], ["F", "8f", 0.1126, 0.0788, 0.0401], ["F", "8f", 0.1415, 0.4806, 0.0147], ["F", "8f", 0.2066, 0.1424, 0.5223]], "relaxed_in": "r²SCAN+U+rVV10 (U = 1 eV on Cr)", "starting_structure": "a calculated one from the Alexandria database"}, "ground_state": {"method": "r²SCAN+U+rVV10", "program": "dft", "energy_above_hull_meV_per_atom": 202, "band_gap_eV": 2.55, "magnetic_order": "antiferromagnetic"}, "notes_on_the_results": {"notes": ["The remaining notes are on the crystal's structure and ground state.", "Another structure of this formula, one from Alexandria in space group P-1, lies 71 meV per atom below the crystal."]}, "run_times": {"this_property": ["HSE06 single point with band energies (36 atoms, 12 k-points, bands at 5 k-points, spin-polarised): 89 s on 32 vCPUs (AMD EPYC)."]}}